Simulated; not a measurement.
{"formula": "TaCrB3", "space_group": "Cmcm", "property": "electric field gradients and quadrupole couplings", "method": {"name": "r²SCAN", "program": "dft", "known_error": "In our tests on 74 crystals, none a known magnet or with a U, 83 quadrupole couplings lay typically 10% from the measured ones, but small ones can be far off, and in four salts with nearly degenerate d orbitals Fe's Mössbauer splittings were mostly 1.6 to 3 times too large."}, "notes": ["The gradients are for atoms at rest. Vzz is the tensor's principal value of largest size. A coupling is the size of eQVzz/h, for the isotope's tabulated quadrupole moment Q (Stone, IAEA, INDC(NDS)-0833, 2021). A site's number counts its element's sites in the structure's order.", "Spin–orbit coupling is left out, which can move the gradients at and beside Ta. In our tests it moved some heavy elements' by next to nothing, and Bi's in Bi₂Se₃ by over half.", "The gradients are those of the magnetic state, whose order, uneven filling of the orbitals or slight distortion can give a site a gradient or an asymmetry that the structure's symmetry forbids. Where it makes a site's atoms differ, the largest is given. An NQR line leaves out the hyperfine field of that order, which would split it.", "The remaining notes are on the crystal's structure and ground state.", "r²SCAN puts the magnetic metals Cr, Fe and Co too low in energy beside many of their compounds, so one that has been made can seem unstable, most of all where that element is among its competing phases.", "A non-collinear magnetic order, of which none was calculated, may be lower.", "r²SCAN can give a metal moments that are too large, or that the real one lacks, and can choose the wrong order."], "caution": "Some of these results are doubtful; see the notes after them.", "structure": {"cell": {"a": 3.237, "b": 18.404, "c": 3.025}, "sites": [["Ta", "4c", 0, 0.0736, 0.25], ["Cr", "4c", 0, 0.795, 0.25], ["B", "4c", 0, 0.3755, 0.25], ["B", "4c", 0, 0.4755, 0.25], ["B", "4c", 0, 0.6758, 0.25]], "relaxed_in": "r²SCAN", "starting_structure": "a calculated one from the Alexandria database"}, "values": {"sites": {"Ta": {"Vzz_1e21_V_per_m2": 10.6, "asymmetry": 0.58, "isotope": "181Ta", "quadrupole_coupling_size_MHz": 814, "highest_NQR_line_MHz": 168}, "Cr": {"Vzz_1e21_V_per_m2": 2.37, "asymmetry": 0.9, "isotope": "53Cr", "quadrupole_coupling_size_MHz": 8.58, "highest_NQR_line_MHz": 4.83}, "B1": {"Vzz_1e21_V_per_m2": 0.3, "asymmetry": 0.42, "Vzz_axis": "along b (towards a neighbouring B)", "isotope": "11B", "quadrupole_coupling_size_MHz": 0.29, "highest_NQR_line_MHz": 0.149}, "B2": {"Vzz_1e21_V_per_m2": 0.14, "asymmetry": 0.29, "Vzz_axis": "along b (towards a neighbouring B)", "isotope": "11B", "quadrupole_coupling_size_MHz": 0.135, "highest_NQR_line_MHz": 0.069}, "B3": {"Vzz_1e21_V_per_m2": -0.09, "asymmetry": 0.18, "Vzz_axis": "towards a neighbouring B", "isotope": "11B", "quadrupole_coupling_size_MHz": 0.093, "highest_NQR_line_MHz": 0.047}}}, "ground_state": {"method": "r²SCAN", "program": "dft", "energy_above_hull_meV_per_atom": 13, "magnetic_order": "antiferromagnetic"}, "notes_on_the_results": {"notes": ["By Löwdin's projections, B1's p orbital along the axis of Vzz holds 0.84 electrons, and the two across it 0.90 each on average; B2's p orbital along the axis of Vzz holds 0.85 electrons, and the two across it 0.90 each on average; B3's p orbital along the axis of Vzz holds 0.87 electrons, and the two across it 0.90 each on average. These counts move charge from anions to cations, so they compare only between sites with like neighbours, and to about 0.03 electron. In our tests an imbalance of under 0.2 electron followed the gradient poorly.", "At Ta and Cr, a coarser mesh of k-points may change the gradient by up to a quarter, or by 0.04 × 10²¹ V/m² where it is small.", "Where the asymmetry is near 1, Vzz's sign and axis say little."]}, "run_times": {"this_property": ["r²SCAN single point with electric field gradients, 2 runs (20 atoms, spin-polarised): 58 s (480 k-points) and 1.9 min (1,120 k-points) on 16 vCPUs (AMD EPYC).", "r²SCAN single point (20 atoms, 800 k-points, spin-polarised): 1.8 min on 16 vCPUs (AMD EPYC).", "Together these used 75 vCPU-minutes."]}}